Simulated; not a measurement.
{"formula": "Zn(BF4)2", "space_group": "C2/m", "property": "spin–orbit splittings at the band edges", "method": {"name": "r²SCAN with spin–orbit coupling", "program": "dft", "known_error": "In our tests on 11 semiconductors with no atom heavier than tellurium, r²SCAN's split-off energies were typically 5% under the measured ones (in Carrier and Wei, arXiv:cond-mat/0403409), while its gaps are usually too narrow, and its spin splittings have had only one test against measurement (Sakano et al., arXiv:1205.3005)."}, "notes": ["The bands, and so the gap, were made self-consistent with spin–orbit coupling, with no atom moved.", "The crystal has an inversion, which with time reversal keeps every level twofold, so no band's spins are split.", "The remaining notes are on the crystal's structure and ground state.", "The gap of a halide in r²SCAN+rVV10 is typically 25 to 35% too narrow, by our tests."], "caution": "The crystal's structure or ground state is in some doubt; see the notes after the results.", "structure": {"cell": {"a": 9.294, "b": 5.84, "c": 4.668, "beta": 101.31}, "sites": [["Zn", "2a", 0, 0, 0], ["B", "4i", 0.1982, 0, 0.6658], ["F", "4i", 0.1616, 0, 0.3547], ["F", "4i", 0.3445, 0, 0.7566], ["F", "8j", 0.127, 0.1904, 0.7709]], "relaxed_in": "r²SCAN+rVV10", "starting_structure": "a calculated one from the Alexandria database"}, "values": {"r²SCAN_gap_without_the_coupling_eV": 7.29, "r²SCAN_gap_with_the_coupling_eV": 7.29, "valence_top_at": "Γ", "conduction_bottom_at": "Γ", "valence_spin_splitting_meV": 0, "valence_spin_splitting_coefficient_α_eV_Å": 0, "conduction_spin_splitting_meV": 0, "conduction_spin_splitting_coefficient_α_eV_Å": 0}, "ground_state": {"method": "r²SCAN+rVV10", "program": "dft", "energy_above_hull_meV_per_atom": 42, "magnetic_order": "none"}, "notes_on_the_results": {"notes": ["Without the coupling, neither edge is a threefold level that lies clear of the other bands, so no split-off energy is given.", "The remaining notes are on the crystal's structure and ground state.", "The crystal lies 42 meV per atom above another structure of this formula, one from our own calculations in space group P-3."]}, "run_times": {"this_property": ["r²SCAN single point, 2 runs (11 atoms): 6 s (72 k-points) and 14 s (324 k-points) on 4 vCPUs (AMD EPYC).", "r²SCAN single point with band energies, 2 runs (11 atoms, 72 k-points): 6 s (bands at 5 k-points) and 14 s (bands at 149 k-points) on 4 vCPUs (AMD EPYC).", "r²SCAN+SOC single point with band energies (11 atoms, 72 k-points, with a search for the band edges over many further k-points): 8 s on 16 vCPUs (AMD EPYC).", "Together these used 4.8 vCPU-minutes."]}}